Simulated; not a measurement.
{"formula": "MgGeTe2", "space_group": "R-3m", "property": "point defect", "of": {"defect": "Sm on Ge's site"}, "method": {"name": "r²SCAN+rVV10 supercell at one k-point, searched from several starting structures in PBEsol, corrected for its size, and set against HSE06's band edges, with the 4f electrons of Sm held in the core, as many as Sm³⁺ has", "program": "VASP 6.6.1, with our DFT code for the band edges and the permittivity, and pydefect 0.10.1 for the correction", "known_error": "This sort of defect wasn't checked systematically, but donors' levels deeper than 0.1 eV were 0.4 eV from measured ones on average, and anion vacancies' 0.6 eV; any level at which the 4f shell of Sm gains or loses an electron is missing, and so is any charge that needs one; formation energies were 0.5 eV off for Schottky and Frenkel pairs, nearly all in halides, and a like calculation of neutral oxygen vacancies was 0.8 eV off."}, "notes": ["Charges from +1 to −1 were calculated, in a supercell of 48 atoms whose images lie 11.1 Å apart. There, at one mean-value k-point, away from Γ, VASP relaxed ten defect structures with PBEsol, and then, with r²SCAN+rVV10, the best at each charge that the defect held. A relaxation stops, often at its first step in the second functional, once it is predicted to gain under 4 meV more in the first or 8 meV in the second, and that gain is counted. One that runs out of steps may have up to 50 meV left. The size correction (after Kumagai and Oba) uses a static permittivity of 61 to over 200 by axis.", "Only the nearest neighbours are listed, so longer bonds may be left out."], "caution": "Some of these results are doubtful; see the notes after them.", "values": {"host_band_gap_eV": 0.63, "stable_charges": [1, 0], "transition_levels": [{"charges": "+1/0", "above_valence_band_eV": 0.63, "below_conduction_band_eV": 0.0, "kind": "shallow donor"}], "formation_energy_with_fermi_level_at_valence_band_top_eV": {"+1": -0.22, "0": 0.41}, "formation_energy_with_fermi_level_in_mid_gap_eV": 0.1, "growth_for_these_energies": {"favours_the_defect": "most", "chemical_potentials_from_elements_at_0_K_eV": {"Sm": -4.16, "Ge": 0.0}, "in_equilibrium_with": ["the phases into which the crystal would decompose, in its place", "elemental Ge", "solid GeTe from Alexandria", "solid SmTe₃ from the Materials Project"]}}, "structure": {"cell": {"a": 4.226, "c": 20.531}, "sites": [["Mg", "3a", 0, 0, 0], ["Ge", "3b", 0, 0, 0.5], ["Te", "6c", 0, 0, 0.2508]], "relaxed_in": "r²SCAN+rVV10", "starting_structure": "a calculated one from the Alexandria database"}, "ground_state": {"method": "r²SCAN+rVV10", "program": "our DFT code", "energy_above_hull_meV_per_atom": 80, "magnetic_order": "none"}, "notes_on_the_results": {"notes": ["Aligned by the mean electrostatic potential, HSE06's valence-band top lies 0.19 eV below r²SCAN+rVV10's, and its conduction-band bottom 0.02 eV above r²SCAN+rVV10's, whose gap is 0.42 eV with the supercell's settings. These values leave out spin–orbit coupling, which narrows the ground state's gap by 0.07 eV. Unless it is said below, a deep level stays put while those edges move, so its depth changes by that edge's shift.", "The level (+1/0) is shallow: no deeper state of its electron was found by a search that began in PBEsol, and a hydrogen-like model with a calculated band mass of 0.21 free-electron masses binds it by under 0.01 eV.", "At a charge of +1, it has 6 Te at 3.10 Å, where Ge had 6 Te at 2.99 Å.", "The competing phases have Sm only as trivalent, so a real phase with another valence could raise the defect's least cost. These energies put the crystal 80 meV per atom above its competing phases of other formulas, so it is taken as level with them, which narrows the chemical potentials' range or fixes them.", "The 4f electrons of Sm are held in the core, so any band edge, level or trapping that they would bring is left out. At a charge of −1 the extra electrons spread widely from each of the search's usual starting structures that settled in PBEsol, whose conduction band lies too low. So four distorted starting structures were relaxed again at a k-point where that band lies 0.73 eV higher. None gave a settled structure with those electrons localised in the gap. A DX centre isn't ruled out.", "With the Fermi level less than 0.22 eV above the valence-band top its energy is below zero, so it would form until it had pushed the Fermi level back. No growth is in equilibrium with so unstable a crystal. Its own atoms' chemical potentials are on average 0.08 eV higher than those that are used, and one element's may be many times that, which would shift the formation energies, but not the levels.", "The remaining notes are on the crystal's structure and ground state.", "In r²SCAN+rVV10, a gap as narrow as this crystal's is often half the real one, or less."]}, "run_times": {"this_property": ["Our DFT code, r²SCAN single point, 2 runs (4 atoms): 5 s (108 k-points) and 5 s (392 k-points) on 4 vCPUs (AMD EPYC).", "Our DFT code, r²SCAN single point with band energies, 5 runs (4 atoms): from 5 s (242 k-points, bands at 19 k-points) to 9 s (242 k-points, bands at 150 k-points) on 4 vCPUs, summing to 33 s.", "Our DFT code, HSE06 single point with band energies (4 atoms, 196 k-points, bands at 7 k-points): 70 s on 16 vCPUs (Intel Xeon).", "Our DFT code, r²SCAN DFPT Γ-point phonons, permittivity and Born charges with their ground state (4 atoms, 196 k-points, 784-point k-mesh for the density and further k-points of its own for the field's response): 92 s on 4 vCPUs (Intel Xeon).", "Our DFT code, r²SCAN DFPT Γ-point phonons with their ground state (4 atoms, 500 k-points): 17 s on 16 vCPUs (Intel Xeon).", "pydefect, finite-size charge corrections, 9 runs: 2 to 3 s each on 4 vCPUs (AMD EPYC), summing to 21 s.", "Its runs, timed or not, include those on the perfect crystal, and any on an element, but not those behind its hull of competing phases."]}}